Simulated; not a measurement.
{"formula": "KNH2", "space_group": "P2_1/m", "property": "surface energy and band edges", "of": {"face": "(1 1 1)", "termination": "H, with N at 0.88 Å beneath it as cut"}, "method": {"name": "r²SCAN+rVV10 on a slab, with HSE06 for the band edges that are marked so", "program": "dft", "known_error": "In our tests on ten faces, ionisation energies were on average 0.4 eV off in HSE06 and 0.8 in r²SCAN, and up to 1.1 and 1.7 too low (MgO), and seven faces' affinities 0.3 and 0.4 eV off on average, and up to 0.9 and 1.2; the surface energy is untested."}, "notes": ["The band edges are the crystal's own, and leave out the face's states in the gap.", "Layers, chains or molecules can stay where the learned potential left them, with forces under the limit, so the outer atoms' moves are unsure.", "The cut isn't flat, but goes round some atoms.", "The slab is bare and stoichiometric. A learned potential (PET-OMat) chose its cut and starting positions, from which r²SCAN+rVV10 relaxed it, with its middle held. A reconstruction may have been missed.", "The remaining notes are on the crystal's structure and ground state.", "The gap in r²SCAN+rVV10 is typically 20 to 30% too narrow, by our tests."], "caution": "Some of these results are doubtful; see the notes after them.", "values": {"surface_energy_J_per_m2": 0.21, "ionisation_energy_eV": 3.26, "electron_affinity_eV": 0.52, "ionisation_energy_hse06_eV": 3.86, "electron_affinity_hse06_eV": 0.17, "gap_at_face_eV": 2.33, "empty_surface_states_below_conduction_bottom_eV": 0.41, "tensile_surface_stress_averaged_over_directions_N_per_m": 0.1, "outer_atoms_move_out_from_slab_middle_A": {"H": -0.04}}, "structure": {"cell": {"a": 4.508, "b": 3.71, "c": 6.1, "beta": 95.49}, "sites": [["K", "2e", 0.2229, 0.25, 0.3088], ["N", "2e", 0.275, 0.25, 0.7665], ["H", "4f", 0.3028, 0.0377, 0.874]], "relaxed_in": "r²SCAN+rVV10", "starting_structure": "a measured one from the Crystallography Open Database", "slab": {"atoms": 56, "thickness_A": 17.7, "surface_cell": {"a": 5.84, "b": 7.14, "gamma": 74.5}}}, "ground_state": {"method": "r²SCAN+rVV10", "program": "dft", "energy_above_hull_meV_per_atom": 0, "magnetic_order": "none"}, "notes_on_the_results": {"notes": ["The lowest of the face's empty states lies only 0.93 eV under the vacuum level, and so may reach well outside the face.", "The cut breaks 10.0 K–N (2.91 to 3.00 Å) bonds per nm², besides 5.0 K–N (3.34 Å) contacts, for the two new faces together.", "The remaining notes are on the crystal's structure and ground state.", "Its volume ends 8% smaller than in the measured structure from which it began. The calculation leaves out thermal and zero-point expansion.", "Learned potentials relaxed some other structures of this formula and put them higher, and DFT didn't calculate them, so one may still be lower."]}, "run_times": {"this_property": ["The learned potential PET-OMat, first guess at the structure, which DFT may not use (8 atoms): 9 s on 4 vCPUs (AMD EPYC).", "The learned potential PET-OMat, screening and relaxations of candidate slabs, 3 runs (at most 128 atoms): from 2.3 min (1 face) to 5.0 min (12 faces) on 16 vCPUs (AMD EPYC), summing to 9.6 min.", "r²SCAN+rVV10 relaxation in a fixed cell, 6 runs (cell with vacuum): from 9 s (24 atoms, 20 k-points, 4 steps) to 16 s (56 atoms, 9 k-points, 4 steps) on 16 vCPUs, summing to 70 s.", "r²SCAN+rVV10 single point, 7 runs (cell with vacuum): from 4 s (24 atoms, 30 k-points) to 14 s (48 atoms, 16 k-points) on 16 vCPUs (AMD EPYC), summing to 58 s.", "r²SCAN+rVV10 single point, 5 runs: from 10 s (8 atoms, 120 k-points) to 23 s (32 atoms, 6 k-points, cell with vacuum) on 4 vCPUs (Intel Xeon), summing to 68 s.", "r²SCAN+rVV10 single point with band energies, 3 runs (cell with vacuum): from 9 s (32 atoms, 30 k-points, bands at 33 k-points) to 26 s (48 atoms, 16 k-points, bands at 29 k-points) on 16 vCPUs (AMD EPYC), summing to 56 s.", "r²SCAN+rVV10 single point with band energies, 2 runs (8 atoms, bands at 1 k-point): 7 s (80 k-points) and 8 s (90 k-points) on 4 vCPUs (Intel Xeon).", "HSE06 single point with band energies (8 atoms, 90 k-points, bands at 3 k-points): 9 s on 16 vCPUs (AMD EPYC).", "HSE06 single point, 3 runs (cell with vacuum): from 14 s (24 atoms, 12 k-points) to 25 s (40 atoms, 6 k-points) on 16 vCPUs (AMD EPYC), summing to 55 s.", "Together these used 3.8 vCPU-hours.", "These runs were for 3 cuts of its faces together."]}}